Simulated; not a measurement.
{"formula": "Bi2GeS4", "space_group": "Pnma", "property": "refractive index and optical absorption", "method": {"name": "r²SCAN+rVV10 by independent particles, moved to HSE06's gap, without excitons, local fields, phonons or spin–orbit coupling", "program": "dft", "known_error": "In our tests on 54 crystals with direct gaps over 1.2 eV, it missed the refractive index measured below the gap by 3% on average, while Abbe numbers were about a quarter too high, and absorption near the edge was often only half the measured."}, "notes": ["If p, d or f levels of Bi form a band edge, spin–orbit coupling mixes them, which can brighten a weak or forbidden transition, though not one that parity forbids, and can shrink the spread between polarisations.", "The onsets share the error of HSE06's gap. In our tests on 56 compounds of Tl, Pb or Bi, HSE06 without spin–orbit coupling missed the measured gap by 0.5 eV on average, and was usually too wide.", "Coordinates of k are in the reciprocal axes of the conventional cell.", "The remaining notes are on the crystal's structure and ground state.", "Without spin–orbit coupling, the gap in r²SCAN+rVV10 of a compound of Pb, Bi or Po can be far wider than the real one, as it is in PbTe and Bi₂Te₃.", "With spin–orbit coupling a gap in r²SCAN+rVV10 is usually too narrow, so it needn't be nearer the real one than the gap without."], "caution": "Some of these results are doubtful; see the notes after them.", "values": {"refractive_index_at_long_wavelengths": 3.49, "electronic_permittivity": 12.2, "refractive_index_at_589_nm": 4.44, "refractive_index_at_589_nm_by_polarisation": {"along a": 4.44, "along b": 4.37, "along c": 4.52}, "birefringence_at_long_wavelengths": 0.237, "birefringence_at_589_nm": 0.155, "abbe_number": null, "onset_of_direct_absorption_at_1_per_μm_eV": 1.59, "onset_above_band_gap_eV": 0.21, "onset_of_direct_absorption_at_10_per_μm_eV": 2.2, "direct_absorption_at_589_nm_per_μm": 6.0, "efficiency_of_an_ideal_solar_cell_0.5_μm_thick_by_direct_absorption_percent": 25.4}, "structure": {"cell": {"a": 11.921, "b": 3.934, "c": 14.656}, "sites": [["Bi", "4c", 0.0642, 0.25, 0.1026], ["Bi", "4c", 0.0893, 0.25, 0.5978], ["Ge", "4c", 0.2247, 0.25, 0.8226], ["S", "4c", 0.0309, 0.25, 0.7844], ["S", "4c", 0.0602, 0.25, 0.408], ["S", "4c", 0.2569, 0.25, 0.2104], ["S", "4c", 0.3509, 0.25, 0.4867]], "relaxed_in": "r²SCAN+rVV10", "starting_structure": "a guess, made by putting other elements into another crystal's structure, and relaxing or resizing it with learned potentials"}, "ground_state": {"method": "r²SCAN+rVV10", "program": "dft", "energy_above_hull_meV_per_atom": 60, "magnetic_order": "none"}, "notes_on_the_results": {"notes": ["Every transition is moved up by 0.31 eV, which makes the least direct gap 1.45 eV, as in HSE06. The band gap in HSE06 is 1.37 eV, and without phonons nothing is absorbed between the two.", "The transition across r²SCAN+rVV10's least direct gap, at a point near k = (0.33, 0, 0), is forbidden or nearly so: its Kane energy 2|p|²/m is under 0.01 eV. The first transition at that point whose mean Kane energy is 1 eV or more lies 0.52 eV higher.", "Some polarisation reaches 1 per μm at 1.57 eV, and at 1.78 eV all of them do, a spread of 0.21 eV. By axis, it is first reached at 1.78 eV along a, 1.59 eV along b and 1.57 eV along c.", "Up to 8 eV, the mean ε₂, smoothed, has a peak of 21 at 3.6 eV.", "Light of 589 nm lies above the direct gap, so the index there is the real part of a complex one, which we haven't tested and which can change fast with the wavelength. The mean index rises by 0.6209 from 656 to 486 nm, for an Abbe number of 5.6, which doesn't count, since the crystal absorbs at or near those wavelengths.", "Sunlight (AM1.5G) offers 33.9 mA/cm² above the band gap of 1.37 eV, of which a film 500 nm thick on a mirror, with no reflection at its front, absorbs 25.8 by direct transitions. With only the radiative loss of a perfect absorber with that gap, a film's efficiency would be 25.4%.", "Spin–orbit coupling, which is left out, narrows the least direct gap by 0.39 eV, and may move the onsets by as much. The absorption at 589 nm could then be much stronger. A solar cell's efficiency could be far from this one.", "The remaining notes are on the crystal's structure and ground state.", "The ground state's band edges weren't searched for again with spin–orbit coupling, so its gap with that may be too wide."]}, "run_times": {"this_property": ["HSE06 single point with band energies (28 atoms, 12 k-points, bands at 9 k-points): 45 s on 32 vCPUs (AMD EPYC).", "r²SCAN+rVV10 single point with independent-particle optics, 2 runs (28 atoms, 24 k-points): 34 s (1 k-point for the optics, 42 empty bands) and 4.4 min (125 empty bands) on 16 vCPUs (AMD EPYC).", "Together these used 1.7 vCPU-hours."]}}